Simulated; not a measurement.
{"formula": "Cr2Am(P2O7)2", "space_group": "P-1", "property": "magnetic ordering temperature, exchange couplings and magnons", "method": {"name": "r²SCAN+U (U = 1 eV on Cr) fit to collinear orders' energies, with a classical Monte Carlo", "program": "The DFT code and UppASD 6.0.2", "known_error": "On oxides and fluorides with a U it was mostly too low, and came within a quarter of the measured ordering temperature for 7 of 9 in our first test but only 1 of 11 in a second, where it gave 0.1 to 2 times the measured one, and it was far too high for a ferromagnetic iodide."}, "notes": ["The couplings are from the energies of collinear orders, with the relaxed crystal held. 26 runs were made, in cells of up to 42 atoms. The k-meshes have 36 to 72 points.", "The Curie–Weiss temperature is much rougher than an ordering temperature, and can have the wrong sign where couplings compete.", "With a U the couplings and magnons may still be too strong. Classical spins order too low, which can hide that in the temperature.", "The remaining notes are on the crystal's structure and ground state.", "Nearly all the compounds of Am from which the hull is built are copies of like elements' compounds, so a missing competing phase is likelier than usual.", "A partly filled 5f shell has several states in r²SCAN, and a calculation can end in one that is up to 0.1 eV per atom above the lowest, with another gap and another ranking of the magnetic orders. In our tests against measurement, r²SCAN bound trivalent americium too weakly, by about 0.8 eV for each Am atom, and tetravalent by 0.4. So it can make americium divalent where it really isn't.", "The ground state's moments on americium are the spins alone, without the orbital moments that spin–orbit coupling brings. In trivalent americium, the usual kind, the orbital moment cancels the spin, so americium may really have no moment.", "r²SCAN puts the filled 5f levels of americium too high and the empty ones too low, so the real gap may be much wider than r²SCAN's, as it was by 1.5 to 2 eV in our tests of three dioxides.", "The ground state's band edges weren't searched for again with spin–orbit coupling, so its gap with that may be too wide. The ground state's two gaps alone don't show whether spin–orbit coupling has inverted the bands.", "With spin–orbit coupling a gap in r²SCAN+U is usually too narrow, unless the bands are inverted, so it needn't be nearer the real one than the gap without.", "r²SCAN+U can choose the wrong magnetic order, or give one to a crystal that really has none."], "caution": "Some of these results are doubtful; see the notes after them.", "values": {"neel_temperature_K": null}, "structure": {"cell": {"a": 6.102, "b": 6.136, "c": 7.694, "alpha": 95.84, "beta": 102.16, "gamma": 106.31}, "sites": [["Cr", "2i", 0.3747, 0.6974, 0.2223], ["Am", "1a", 0, 0, 0], ["P", "2i", 0.179, 0.4565, 0.8045], ["P", "2i", 0.4739, 0.2493, 0.3346], ["O", "2i", 0.0724, 0.6979, 0.2735], ["O", "2i", 0.2059, 0.6446, 0.9607], ["O", "2i", 0.2627, 0.5891, 0.6499], ["O", "2i", 0.3012, 0.3643, 0.236], ["O", "2i", 0.3295, 0.2991, 0.8519], ["O", "2i", 0.4278, 0.0258, 0.2069], ["O", "2i", 0.4557, 0.2249, 0.5228]], "relaxed_in": "r²SCAN+U (U = 1 eV on Cr)", "starting_structure": "a guess, made by putting other elements into another crystal's structure, with its cell estimated from like compounds, by learned potentials and a fit to DFT's volumes"}, "ground_state": {"method": "r²SCAN+U", "program": "dft", "energy_above_hull_meV_per_atom": 25, "magnetic_order": "antiferromagnetic"}, "notes_on_the_results": {"notes": ["Because of the f moments of Am, none of the figures below is given as a value.", "They are fitted to E = −Σ J e·e over pairs of unit vectors, so a positive J favours parallel spins. There are 16 couplings, out to 7.1 Å, which take in those of longer bonds. Of the couplings, 6 are too small to tell from none, and taken as none. The fit misses the energies by 0.17 meV per spin, where those energies span 16 meV per spin. So large a misfit could hide weak couplings that matter, so the results are rough. The spins are Cr 3.0 and Am 7.0 μB, by the orders' net moments. Spin–orbit coupling is left out, and the functional describes the f moments of Am badly, so what follows may be far from the truth.", "The chief couplings in meV, each with the first atom's number of such neighbours and how their spins lie: Cr–Am −2.71 (1 at 3.60 Å, opposed), +4.27 (1 at 4.22 Å, parallel), +4.55 (1 at 4.51 Å, parallel), +0.47 (1 at 6.80 Å, opposed); Cr–Cr −0.79 (1 at 4.74 Å, parallel), +0.75 (1 at 5.02 Å, parallel), −1.10 (1 at 5.28 Å, opposed), +0.60 (2 at 6.10 Å, opposed), +0.53 (2 at 6.14 Å, opposed), −0.54 (1 at 7.01 Å, parallel).", "All of one atom's couplings add up to: Cr +9.31, Am +22.1 meV. In such a sum each counts as positive where it favours this order. In the model, parallel spins lie 2.2 meV per spin above this order, with the structure held.", "In the model this order is stable against every small turn, so no spiral, canting or other order lies lower.", "In a classical Monte Carlo (UppASD) it orders at 28 K, against 57 K in mean field. The Curie–Weiss temperature is +33 K for these classical spins.", "Magnons, by UppASD's linear spin-wave theory without anisotropy: their band is 12 meV wide, and long waves travel at 1.2 km/s in the fastest direction and 0.17 in the slowest.", "With the same couplings, quantum spins that all had one S would have mean-field and Curie–Weiss temperatures (S + 1)/S times as large as these classical ones. But the model's moments differ in size, and if the real spins do too, no such factor holds."]}, "run_times": {"this_property": ["r²SCAN+U single point, 26 runs (spin-polarised): from 29 s (42 atoms, 36 k-points) to 3.2 min (42 atoms, 48 k-points) on 16 vCPUs, summing to 40 min.", "UppASD, classical Heisenberg Monte Carlo temperature scan with the model's ground state and spin waves (6 spins and 32 couplings per cell, supercells of some thousands of spins): 21 s on 16 vCPUs (AMD EPYC).", "Together these used 11 vCPU-hours."]}}